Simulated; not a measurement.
{"film": "TiN", "face": "TiN(100)", "precursor": "Ti(N(CH3)2)3Cp", "co_reactants": ["NH3"], "abbreviations": {"CpH": "cyclopentadiene, C5H6", "Cp": "cyclopentadienyl, C5H5"}, "about": "A calculated cycle of thermal atomic layer deposition (ALD), in growth on one face of the film itself, so it says nothing of nucleation on another material. Its values are calculated, and use a measurement only where they say so. The precursor and the process may never have been tried, and volatility wasn't calculated. * marks an adsorbed species, (g) a gas and (s) a solid. Formulas show which atoms are joined, and no multiple bonds.", "caveat": "In rev-vdW-DF2's tests of this slab with Cl, CO and an adatom, a finer k-mesh than the energies' moved an energy of adsorption by up to 0.03 eV (1.4%), a wider cell (where the site was the same) by 0.010 eV (0.5%), and more held layers by 0.12 eV (6.2%), where the percentages are of those energies' mean size. Its low work function can bring the program's warning of density in the vacuum, but 7.5 Å more vacuum moved the energies of NH₃, NH₂ and Br by under 0.001 eV (0.1% of their binding). Vibrations are taken on a rigid slab, so by the reduced mass the stretch of a bond to one of its N, other than H's, can be a quarter or more too low.", "series": ["Thermal ALD on TiN(100) with NH3, in which the metal's precursor changes", "Thermal ALD on TiN(100) from Ti(N(CH3)2)3Cp, in which the co-reactant changes", "Thermal ALD from Ti(N(CH3)2)3Cp and NH3, in which the film or its face changes"], "conditions": "Ti(N(CH3)2)3Cp at 10 Pa for 2 s, then NH3 at 100 Pa for 10 s, each followed by 5 s in vacuum.", "method": {"slab": "The slab was cut from the crystal at rev-vdW-DF2's lattice (a = 4.230 Å), and is 6.4 Å thick, with its lowest 50% of atoms held and N and Ti outermost. In rev-vdW-DF2 it had the lowest surface energy of 6 endings with the film's own formula, of 6 low-index faces that aren't polar, each in its smallest cell.", "dft": "Plane-wave PAW DFT in our DFT code. Each adsorbed fragment and each step was calculated alone on a slab about 11 to 14 Å wide. Learned potentials proposed poses and paths, and rev-vdW-DF2 gave the structures and the adsorbates' harmonic vibrations. r²SCAN+rVV10, optB88-vdW and RPBE are single points on those. optB88-vdW is close kin to rev-vdW-DF2, so their agreement shows little. RPBE has no dispersion, and can leave a molecule unbound on those structures, which acts as a false barrier to its landing, so its kinetics means little for bulky precursors.", "network": "The steps were listed by rule: the loss of each ligand, the scissions of small fragments, chosen transfers of H and of ligands, and the ways to volatile products. A step outside that list may be faster. A metal complex or silane that any of our cycles doses is taken only in the pose in which it lands, even where a step makes it on the face. Some have a form that is lower by 0.2 to about 2 eV, so such a step can be far too slow. A larger ligand breaks down only by the one or two routes that a rough search with the learned potential PET-MAD found easiest, and takes H in one order. That choice matters: for one Ru precursor, adding other cycles' carbon fragments cut the growth 7 to 600 times, and the precursor's own deposition thousands of times. On a nitride the metal can also take one NH3, or a fragment of it, which may have fewer H as ligands leave. It keeps that while its other ligands leave in one assumed order. The metal and its N then join a nitride as at a kink, bare or with one adsorbed O, or in the further run with one halogen, and nitrides can grow in every run. No N bridges two adsorbed metal atoms, and the slab's own N can be bonded to, but leaves only by way of the solid. An amine or a hydrazine gives the metal N only by breaking on the face. For crowding, species with only N, H and the metal count as a co-reactant's, whichever reactant brought their N.", "rates": "Harmonic transition-state theory, on the adsorbates' own modes less a saddle's lowest, with those under 50 cm⁻¹ raised to that, and ideal gases with their full entropy. There's no tunnelling, and equivalent paths count once. Diffusion and a molecule's landing in its adsorbed state are assumed to have no barrier. An atom joins or leaves a solid, with no barrier, as a bare adatom. On a flat face a lone one usually lies well above the solid, so the last ligand may leave more easily at a real step or island. A metal atom can also do so with one of the face's O, as at a kink, and in a further run with one halogen. Either can give etching, which may or may not be real. Where DFT's layers of a compound film's own elements, or of Al or Zn, gather into islands, atoms also pass straight between those and the solids, which can speed etching as well as growth, though a step's values are a lone adatom's. Other atoms first have to leave theirs.", "simulation": "Our own mean-field rate equations, with 15 sites a nm² and nothing fitted to measurements, ran from the clean face for up to 100 cycles. Residues can go on building up for thousands, so even a growth that isn't marked as still changing may later fall, or stop. By-products never return, one with a metal, Si or B but no C or H leaves no faster than its vapour pressure in that functional allows (where it isn't also a reactant, and the calculated solids and 100 Pa of O2 can make it up; RPBE's is often many powers of ten above the others', and can give false etching), and the face keeps its structure. In a cycle, residues stay on top and block the face, and a solid that their chemical potentials favour is only noted. The precursor was also run by itself, on the steps that all its cycles on this face share, and once more with its metal's carbides, nitrides, oxides and phosphides free to grow and one atomic layer of the film within reach. Any carbon of its own can also become graphite, with no barrier, in a third such run, and in no other. In those three its own O, and its N except on a nitride, are crowded as its other fragments are. No other solid has a surface of its own, so the model can miss the growth of an oxide that ends a real window. The cycles ended sooner only where they repeated exactly, or were very slow to integrate. Any others are marked as still changing if their deposit varied by over 5% plus 0.005 atoms a nm² in the last 30, unless they swing. A swing's mean can depend on the time steps. The metal and each calculated compound of the film's two elements can grow, with no barrier to nucleation or to mixing, though a bare metal atom reaches a compound only through its pure solid, and one atomic layer of the earlier film can react in each cycle, or in the whole of a reactant's run by itself. Many windows rest on that depth. Bare foreign adatoms that are under 1e-20 a site name no solid, unless the face also holds islands of them, or bare carbon chains.", "crowding": "A fragment's binding weakens as in DFT's layers of it, or of one with the same two or more atoms other than H, and steeply beyond the densest, which a small cell can make too sharp for a large ligand. Any other, and NH3, is raised by the layer's spreading pressure times its van der Waals footprint, and if it's volatile by at most its binding. Any attraction in DFT's layers is left out, unless single atoms gather into islands. A gas with a calculated vapour pressure counts as volatile above 1e-4 Pa, a sharp switch that can itself start or stop the growth. Only this cycle's own layers lend their curves, so another cycle on this face may crowd the same fragment differently. A molecule that may lie on top of the layer takes almost no room, so one that evaporates slowly can pile up past a layer. A metal complex's saddle is raised as its reactants are, and any other by the mean of its two sides. There are no hydrogen bonds between unlike species, so NH3 and H2O are hindered too much. In 5678 of our rev-vdW-DF2 calculations of a fragment or a saddle in a layer of another, made after this rule was chosen, the mean rise was 0.52 eV, and 0.80 eV by this rule, whose mean error was 0.50 eV (77% of the rises' mean size). 40% of those layers were of O, CO, Cl or F, and 75% on pure metals. A full layer can jam, since a step's products need their whole size in it, which can give a false lack of growth. Growth can be very sensitive to those sizes: making one residue 7% smaller cut one cycle's a hundredfold, and giving fragments that differ only in H their own sizes, in place of one, moved some onsets by over 200 K, in several functionals alike. The model also assumes that H crowds only H, that bare metal atoms crowd only each other, that a co-reactant's own O, N, halogen, Si, B, Al or Zn species crowd only each other (but for O beside a halide or oxide precursor), and that all the rest crowd each other. In DFT's layers those groups do crowd each other. The assumption stands in for a real layer's defects and for reactions on top of it, so the groups' amounts can add up to more than a real face holds. One further run has a single group. Where a layer was calculated in two cells, and its lone fragment binds more strongly in the wider one than in the narrower, that gain is left out, as is any smaller repulsion."}, "checks_against_measurements": ["This model missed our pass mark against published processes (70% of each outcome right, and temperatures within 50 K, better than guessing their median and 75% in order). So did an earlier version, whose cases guided its changes. It ran at its own doses, on flat faces, and is fitted to no case, but wasn't built blind to any. Growth counted, self-limited or not, at any temperature that the paper tried, unless one foreign solid stayed favoured. The figures are rev-vdW-DF2's. Its new cases are too few for a pass. Of 6 processes that grew the metal, it grew it in 3, but all of those are just old cases with one more dose. In 6 that grew an oxide or a nitride, it grew no metal, but nothing else either. For 7 precursors, its temperatures of decomposition were a mean 219 K from the published ones (42% of the absolute temperature; +162 K with its sign), or 120 K (23%; +40 K) if their carbon can become graphite, against 85 K for guessing their median. Many of the published ones are only upper bounds, and one is disputed. On the old cases, which are no test of the changes, it grew the metal in 19 of the 24 that did (RPBE in 4, and rev-vdW-DF2 in 2 if every adsorbate crowds every other), and wrongly in 3 of the 11 that didn't. It was off by 78 K (16%; +58 K) in 18 lowest reported temperatures of growth, against 47 K for guessing, and by 267 K (50%; +255 K) in 8 of decomposition, or 126 K (24%; +37 K) with graphite, against 86 K. Temperatures outside 50 to 650 °C count as those ends, and without graphite 9 of the 15 precursors didn't decompose below 650 °C. Most of the processes that grew the metal burn the ligands of Ru, Rh or Ir, and none confirms the model's growth from a chloride, or of a silicide or an aluminide.", "The model also missed our pass mark on published processes for Co, Cu, Ni, Pt, W and four nitrides, with no silicide or aluminide among them. They were listed beforehand, but the model was then changed after runs on closely related cycles, and a few weren't calculated. In rev-vdW-DF2 it grew the metal in 13 of 15 that did (7 if every adsorbate crowds every other, and 4 in RPBE), though two of those were only a Cu precursor's own decomposition. The count stayed at 13 until more of nitrogen's steps were added, which made it 14, but that came after these results had been seen, so the gain is no test. It grew the metal in just 2 of 12 more that had been set aside as poorer tests. It grew a conducting nitride in 2 of 10 that did, and only from 450 °C. Of 28 that gave an oxide, another nitride or nothing, it wrongly grew the conductor in 11 (4 with that crowding), and nothing in 14. With O₂ or O₃ as the only co-reactant, all 12 processes of Co, Cu, Ni and W really gave oxides, but it gave the metal in 7. It was off by a mean 122 K (23% of the absolute temperature; +89 K with its sign) in 11 lowest reported temperatures of growth, most of all on the nitrides, against 79 K for guessing their median. In 11 temperatures of decomposition, many only bounds and none on Cu or Ni, it was off by 264 K (51%; +264 K), or 135 K (26%; +84 K) with graphite, against 66 K. Those figures count as 650 °C the 2 that didn't grow below that, and the 7 that didn't decompose (1 with graphite).", "Against the tabulated enthalpies of 26 whole reactions of 12 precursors (halides, carbonyls and RuO₄), for each molecule of precursor, the mean absolute error was 1.57 eV (47% of the mean size) in rev-vdW-DF2, 1.59 (47%) in r²SCAN+rVV10, 1.94 (57%) in optB88-vdW and 1.76 (52%) in RPBE. Every one was too far uphill in every method, so the methods' spread doesn't show this error. VASP repeated three of them in all but RPBE, and was a further 0.05 to 0.36 eV uphill (2% to 13% of the error). In rev-vdW-DF2, 93 differences between them of over 0.3 eV (5.1 on average) were 15% off, and 95% had the right sign. So rev-vdW-DF2 missed our pass mark (0.5 eV and 15%). For 3 that burn two precursors' ligands, the mean absolute error was 5.53 eV (8.9% of the mean size) in rev-vdW-DF2, 4.46 (7.1%) in r²SCAN+rVV10, 5.67 (9.1%) in optB88-vdW and 4.88 (7.8%) in RPBE. So rev-vdW-DF2 missed our pass mark (the same).", "Against 15 barriers of small molecules on Ru, Rh, Ir and NiAl, derived from measurements (three are those of functionals that match molecular beams, one of them RPBE), the mean absolute error was 0.41 eV (46% of the mean size) in rev-vdW-DF2, 0.50 (55%) in r²SCAN+rVV10, 0.35 (39%) in optB88-vdW and 0.16 (18%) in RPBE. On average rev-vdW-DF2 put the 7 from the gas 0.56 eV (77%) too low, the 5 splittings on the surface 0.29 eV (31%) too low and the 3 recombinations 0.28 eV (22%) too high. In rev-vdW-DF2, 29 differences between them of over 0.2 eV (0.87 on average) were 58% off, and 86% had the right sign. So rev-vdW-DF2 missed our pass mark (0.2 eV and 25%, with differences under 50% off and 85% right in sign). RPBE met it. Trends between faces are barely tested. No measured case had a halogen, a precursor or a large ligand, or was on Mo or a silicide.", "Against 9 binding energies of H, O and small molecules on Ru, Rh and Ir, derived from measurements, the mean absolute error was 0.33 eV (29% of the mean size) in rev-vdW-DF2, 0.49 (43%) in r²SCAN+rVV10, 0.33 (29%) in optB88-vdW and 0.29 (25%) in RPBE. In rev-vdW-DF2, all of them were too strong. RPBE's error is mostly that of NH₃ and two alkanes, which it binds too weakly or not at all. In rev-vdW-DF2, 7 differences between them of over 0.2 eV (0.61 on average) were 25% off, and 100% had the right sign. So rev-vdW-DF2 missed our pass mark (0.2 eV and 25%, with differences under 50% off and 85% right in sign). Trends between faces are barely tested. No measured case had a halogen, a precursor or a large ligand, or was on Mo or a compound."], "this_network": {"fragments": 113, "steps": {"with a saddle": 196, "with no saddle on their lowest proposed path": 3, "with an estimated top": 12, "left out for want of a value": 2}, "layers": 15, "left_out": ["Ti(N(CH3)2)3(NH3)(Cp)* → Ti(HN(CH3)2)(N(CH3)2)2(NH2)(Cp)*", "Ti(N(CH3)2)3(NH3)(Cp)* → Ti(N(CH3)2)3(NH2)(Cp)* + H*"]}, "how_steps_are_given": "Each functional's list is the reaction energy and the barrier (electronic, in eV), and log10 of the rate constant per second at 200, 300 and 400 °C. All are for the bare face, and count from reactants that lie apart, so crowding changes them. A rate is the constant times each reactant's coverage, and a landing's is for one site at its dose's pressure. The bonds and the prefactor are rev-vdW-DF2's, and the prefactor goes with the electronic barrier at 300 °C. The lists of fastest steps rank only scissions, chosen transfers and desorption, and not additions or most other reverse steps, which may be faster.", "cycle": {"simulation": "rev-vdW-DF2's at 350 °C", "outcome": "self-limited growth", "its last cycle's balance for each Ti atom, to two figures, without traces but with side reactions, which an endless supply of gas can make huge": "Ti(N(CH3)2)3Cp(g) + 1.2 NH3(g) → TiN(s) + CpH(g) + 0.7 HN(CH3)2(g) + 2.3 CH3NCH2(g) + 2.1 H2(g) + 0.11 N2(g)", "route": "One closed route along that cycle's net flows, for one unit of TiN. Others run beside it, so its net reaction needn't be the balance.", "net": {"reaction": "Ti(N(CH3)2)3Cp(g) + NH3(g) → TiN(s) + CpH(g) + HN(CH3)2(g) + 2 CH3NCH2(g) + 3/2 H2(g)", "electronic energy, and free energy at 200, 300 and 400 °C with each gas at 1 bar, in eV": {"rev-vdW-DF2": [1.77, -1.17, -1.67, -2.17], "r²SCAN+rVV10": [2.12, -0.82, -1.32, -1.82], "optB88-vdW": [1.81, -1.12, -1.63, -2.13], "RPBE": [1.27, -1.66, -2.17, -2.67]}, "agreement": "The functionals agree on the sign at 300 °C, where they differ by up to 0.85 eV, or 50% of its mean size."}, "doses": [{"dose": "Ti(N(CH3)2)3Cp", "sum": "Ti(N(CH3)2)3Cp(g) → Ti(N(CH3)2)(Cp)* + 2 CH3NCH2(g) + H2(g)", "steps": [{"step": "Ti(N(CH3)2)3Cp(g) → Ti(N(CH3)2)3(Cp)*", "rev-vdW-DF2": [-1.11, 0.0, 3.7, 3.6, 2.3], "r²SCAN+rVV10": [-1.83, 0.0, 3.7, 3.7, 3.6], "optB88-vdW": [-1.47, 0.0, 3.7, 3.7, 3.6], "RPBE": [1.8, 1.8, -25.6, -22.0, -19.5]}, {"step": "Ti(N(CH3)2)3(Cp)* → Ti(N(CH3)2)3* + (Cp)*", "rev-vdW-DF2": [-1.22, 7.3, 8.4, 9.2], "r²SCAN+rVV10": [-0.95, 0.87, 4.7, 6.3, 7.4], "optB88-vdW": [-1.16, 0.65, 7.0, 8.2, 9.0], "RPBE": [-1.41, 0.46, 9.1, 9.9, 10.5], "bonds_at_the_saddle": "Ti–C 2.30 Å", "log10_prefactor": 13.9}, {"step": "Ti(N(CH3)2)3* → Ti(N(CH3)2)2* + N(CH3)2*", "rev-vdW-DF2": [0.78, 1.6, -3.1, -0.2, 1.8], "r²SCAN+rVV10": [0.65, 1.61, -3.3, -0.3, 1.7], "optB88-vdW": [0.73, 1.57, -2.8, 0.0, 2.0], "RPBE": [0.68, 1.46, -1.7, 1.0, 2.9], "bonds_at_the_saddle": "Ti–N 3.43 Å", "log10_prefactor": 13.8}, {"step": "Ti(N(CH3)2)2* + (Cp)* → Ti(N(CH3)2)2(Cp)*", "note": "Its top is the highest of several saddles.", "rev-vdW-DF2": [-0.92, 9.1, 9.6, 10.0], "r²SCAN+rVV10": [-0.88, 0.31, 8.6, 9.2, 9.6], "optB88-vdW": [-0.86, 0.24, 9.3, 9.7, 10.1], "RPBE": [-0.72, 0.42, 7.4, 8.2, 8.7], "bonds_at_the_saddle": "Ti–C 3.11 Å", "log10_prefactor": 11.9}, {"step": "Ti(N(CH3)2)2(Cp)* → Ti(N(CH3)2)(Cp)* + N(CH3)2*", "rev-vdW-DF2": [0.55, 1.32, 0.2, 2.6, 4.3], "r²SCAN+rVV10": [0.49, 1.26, 0.8, 3.1, 4.7], "optB88-vdW": [0.53, 1.28, 0.6, 2.9, 4.6], "RPBE": [0.03, 0.98, 3.8, 5.5, 6.8], "bonds_at_the_saddle": "Ti–N 3.61 Å", "log10_prefactor": 14.2}, {"step": "N(CH3)2* → CH3NCH2* + H*", "times": "2", "rev-vdW-DF2": [1.05, 1.05, 2.9, 4.5, 5.7], "r²SCAN+rVV10": [1.1, 1.1, 2.2, 3.9, 5.2], "optB88-vdW": [1.01, 1.01, 3.1, 4.7, 5.8], "RPBE": [1.11, 1.14, 1.1, 3.1, 4.4], "bonds_at_the_saddle": "C–H 2.22 Å", "log10_prefactor": 13.7}, {"step": "CH3NCH2* → CH3NCH2(g)", "times": "2", "rev-vdW-DF2": [1.04, 1.04, 6.4, 8.1, 9.3], "r²SCAN+rVV10": [1.16, 1.16, 5.1, 7.0, 8.4], "optB88-vdW": [1.13, 1.13, 5.5, 7.3, 8.7], "RPBE": [0.27, 0.27, 13.0, 13.1, 13.1], "log10_prefactor": 17.3}, {"step": "2 H* → H2*", "rev-vdW-DF2": [-0.61, 0.27, 9.3, 9.9, 10.3], "r²SCAN+rVV10": [-0.36, 0.49, 7.0, 8.0, 8.7], "optB88-vdW": [-0.51, 0.43, 7.6, 8.5, 9.1], "RPBE": [-0.54, 0.39, 8.1, 8.9, 9.4], "bonds_at_the_saddle": "H–H 1.19 Å", "log10_prefactor": 12.3}, {"step": "H2* → H2(g)", "rev-vdW-DF2": [0.12, 0.12, 13.0, 13.1, 13.1], "r²SCAN+rVV10": [0.17, 0.17, 12.6, 12.7, 12.8], "optB88-vdW": [0.13, 0.13, 13.0, 13.1, 13.1], "RPBE": [-0.07, 0.0, 13.0, 13.1, 13.1], "log10_prefactor": 14.1}]}, {"dose": "NH3", "sum": "Ti(N(CH3)2)(Cp)* + NH3(g) → TiN(s) + CpH(g) + HN(CH3)2(g) + 1/2 H2(g)", "steps": [{"step": "NH3(g) → NH3*", "rev-vdW-DF2": [-0.86, 0.0, 5.3, 5.2, 5.2], "r²SCAN+rVV10": [-0.93, 0.0, 5.3, 5.2, 5.2], "optB88-vdW": [-0.89, 0.0, 5.3, 5.2, 5.2], "RPBE": [-0.37, 0.0, 5.3, 5.2, 5.2]}, {"step": "Ti(N(CH3)2)(NH2)(Cp)* → Ti(N(CH3)2)Cp(NH)* + H*", "rev-vdW-DF2": [0.34, 0.93, 4.2, 5.6, 6.7], "r²SCAN+rVV10": [0.18, 0.97, 3.8, 5.3, 6.4], "optB88-vdW": [0.24, 0.99, 3.5, 5.1, 6.3], "RPBE": [0.98, 3.6, 5.2, 6.3], "bonds_at_the_saddle": "N–H 1.38 Å", "log10_prefactor": 13.9}, {"step": "Ti(N(CH3)2)Cp(NH)* → TiCp(NH)* + N(CH3)2*", "rev-vdW-DF2": [1.31, 1.79, -5.1, -1.8, 0.5], "r²SCAN+rVV10": [1.2, 1.87, -5.9, -2.5, -0.1], "optB88-vdW": [1.28, 1.77, -4.9, -1.6, 0.7], "RPBE": [0.8, 1.67, -3.8, -0.8, 1.4], "bonds_at_the_saddle": "Ti–N 3.09 Å", "log10_prefactor": 13.9}, {"step": "TiCp(NH)* → TiCpN* + H*", "rev-vdW-DF2": [1.05, 1.05, 2.5, 4.2, 5.5], "r²SCAN+rVV10": [0.9, 1.14, 1.5, 3.4, 4.8], "optB88-vdW": [0.93, 1.07, 2.3, 4.1, 5.4], "RPBE": [0.98, 1.19, 1.0, 3.0, 4.4], "bonds_at_the_saddle": "N–H 1.43 Å", "log10_prefactor": 13.5}, {"step": "TiCpN* → TiN* + (Cp)*", "rev-vdW-DF2": [1.47, 1.58, -3.3, -0.4, 1.6], "r²SCAN+rVV10": [1.69, 1.73, -5.0, -1.8, 0.4], "optB88-vdW": [1.43, 1.55, -3.0, -0.2, 1.8], "RPBE": [1.84, 2.0, -7.8, -4.2, -1.6], "bonds_at_the_saddle": "Ti–C 3.13 Å", "log10_prefactor": 13.4}, {"step": "(Cp)* + H* → CpH*", "rev-vdW-DF2": [0.28, 0.88, 3.3, 5.0, 6.1], "r²SCAN+rVV10": [0.53, 1.11, 0.8, 2.9, 4.4], "optB88-vdW": [0.34, 1.01, 1.9, 3.8, 5.1], "RPBE": [0.14, 0.83, 3.8, 5.4, 6.5], "bonds_at_the_saddle": "C–H 1.39 Å", "log10_prefactor": 12.7}, {"step": "CpH* → CpH(g)", "rev-vdW-DF2": [0.69, 0.69, 9.7, 10.8, 11.5], "r²SCAN+rVV10": [0.83, 0.83, 8.1, 9.5, 10.4], "optB88-vdW": [0.8, 0.8, 8.5, 9.8, 10.7], "RPBE": [-0.31, 0.0, 13.0, 13.1, 13.1], "log10_prefactor": 16.8}, {"step": "N(CH3)2* + NH3* → HN(CH3)2* + NH2*", "rev-vdW-DF2": [0.13, 0.13, 10.8, 11.1, 11.4], "r²SCAN+rVV10": [0.1, 0.1, 11.1, 11.4, 11.6], "optB88-vdW": [0.11, 0.11, 11.0, 11.3, 11.5], "RPBE": [0.12, 0.12, 10.9, 11.2, 11.5], "bonds_at_the_saddle": "N–H 1.31 Å, N–H 1.30 Å", "log10_prefactor": 12.3}, {"step": "Ti(N(CH3)2)(Cp)* + NH2* → Ti(N(CH3)2)(NH2)(Cp)*", "rev-vdW-DF2": [-1.15, 0.24, 8.8, 9.2, 9.6], "r²SCAN+rVV10": [-1.08, 0.2, 9.2, 9.6, 9.9], "optB88-vdW": [-1.1, 0.25, 8.6, 9.1, 9.4], "RPBE": [-0.88, 0.42, 6.8, 7.6, 8.2], "bonds_at_the_saddle": "Ti–N 3.08 Å", "log10_prefactor": 11.3}, {"step": "HN(CH3)2* → HN(CH3)2(g)", "rev-vdW-DF2": [1.03, 1.03, 6.9, 8.6, 9.7], "r²SCAN+rVV10": [1.15, 1.15, 5.6, 7.5, 8.8], "optB88-vdW": [1.12, 1.12, 5.9, 7.7, 9.0], "RPBE": [0.19, 0.19, 13.0, 13.1, 13.1], "log10_prefactor": 17.6}, {"step": "TiN* → TiN(s), as at a kink, with no saddle by assumption", "reaction_energy_eV": {"rev-vdW-DF2": -4.02, "r²SCAN+rVV10": -4.18, "optB88-vdW": -3.94, "RPBE": -3.71}}, {"step": "2 H* → H2*", "times": "1/2", "values": "as above"}, {"step": "H2* → H2(g)", "times": "1/2", "values": "as above"}]}]}, "competing_reactions": {"fastest_steps_of_each_reactant_and_ligand": {"Ti(N(CH3)2)3(Cp)*": [{"step": "Ti(N(CH3)2)3(Cp)* → Ti(N(CH3)2)3Cp(g)", "rev-vdW-DF2": [1.11, 1.11, 11.3, 13.1, 13.1], "r²SCAN+rVV10": [1.83, 1.83, 3.7, 6.9, 9.1], "optB88-vdW": [1.47, 1.47, 7.5, 10.1, 11.8], "RPBE": [-1.8, 0.0, 13.0, 13.1, 13.1], "log10_prefactor": 22.9}, {"step": "Ti(N(CH3)2)3(Cp)* → Ti(N(CH3)2)3* + (Cp)*", "values": "as above"}, {"step": "Ti(N(CH3)2)3(Cp)* → Ti(cyclo[CCHCHCHCH])(N(CH3)2)3* + H*", "rev-vdW-DF2": [-0.49, 0.99, 5.3, 6.8, 7.9], "r²SCAN+rVV10": [-0.41, 1.3, 2.0, 4.1, 5.7], "optB88-vdW": [-0.54, 1.11, 4.0, 5.8, 7.1], "RPBE": [-0.51, 0.94, 5.8, 7.3, 8.3], "bonds_at_the_saddle": "C–H 1.41 Å", "log10_prefactor": 15.5}], "NH3*": [{"step": "NH3* + NH* → 2 NH2*", "rev-vdW-DF2": [-0.42, 0.0, 13.0, 13.1, 13.1], "r²SCAN+rVV10": [-0.51, 0.0, 13.0, 13.1, 13.1], "optB88-vdW": [-0.43, 0.0, 13.0, 13.1, 13.1], "RPBE": [-0.42, 0.04, 12.9, 12.7, 12.5], "bonds_at_the_saddle": "N–H 1.29 Å, N–H 1.34 Å", "log10_prefactor": 13.1}, {"step": "NH3* + N* → NH2* + NH*", "rev-vdW-DF2": [-0.68, 0.15, 11.6, 11.6, 11.6], "r²SCAN+rVV10": [-0.97, 0.11, 12.0, 12.0, 11.9], "optB88-vdW": [-0.91, 0.16, 11.4, 11.5, 11.5], "RPBE": [-1.06, 0.24, 10.6, 10.8, 11.0], "bonds_at_the_saddle": "N–H 1.23 Å, N–H 1.40 Å", "log10_prefactor": 12.9}, {"step": "N(CH3)2* + NH3* → HN(CH3)2* + NH2*", "values": "as above"}, {"step": "NH3* → NH3(g)", "rev-vdW-DF2": [0.86, 0.86, 7.0, 8.4, 9.3], "r²SCAN+rVV10": [0.93, 0.93, 6.2, 7.7, 8.8], "optB88-vdW": [0.89, 0.89, 6.7, 8.1, 9.1], "RPBE": [0.37, 0.37, 12.2, 12.7, 13.0], "log10_prefactor": 15.9}, {"step": "NH3* → NH2* + H*", "rev-vdW-DF2": [0.78, 1.06, 2.4, 4.1, 5.2], "r²SCAN+rVV10": [0.55, 1.03, 2.7, 4.3, 5.4], "optB88-vdW": [0.64, 1.08, 2.1, 3.8, 5.0], "RPBE": [0.67, 1.1, 1.9, 3.7, 4.9], "bonds_at_the_saddle": "N–H 1.51 Å", "log10_prefactor": 13.3}], "N(CH3)2*": [{"step": "N(CH3)2* + NH3* → HN(CH3)2* + NH2*", "values": "as above"}, {"step": "N(CH3)2* → CH3NCH2* + H*", "values": "as above"}], "(Cp)*": [{"step": "(Cp)* → cyclo[CCHCHCHCH]* + H*", "rev-vdW-DF2": [1.65, 2.11, -9.1, -5.4, -2.8], "r²SCAN+rVV10": [1.47, 2.15, -9.5, -5.7, -3.1], "optB88-vdW": [1.56, 2.19, -9.9, -6.1, -3.4], "RPBE": [1.68, 2.21, -10.1, -6.2, -3.5], "bonds_at_the_saddle": "C–H 1.62 Å", "log10_prefactor": 13.2}, {"step": "(Cp)* → CHCHCHCHCH*", "rev-vdW-DF2": [2.23, 2.43, -12.8, -8.4, -5.3], "r²SCAN+rVV10": [2.11, 2.42, -12.7, -8.3, -5.3], "optB88-vdW": [2.08, 2.4, -12.5, -8.2, -5.1], "RPBE": [2.05, 2.6, -14.6, -9.9, -6.6], "bonds_at_the_saddle": "C–C 2.18 Å", "log10_prefactor": 13.0}]}, "the_precursor_alone": {"about": "One dose and purge of the precursor on the clean face at 400 °C, in rev-vdW-DF2's simulation.", "gases_given_off_less_taken_up_per_nm2": {"CH3NCH2(g)": 0.71, "H2(g)": 0.35, "Ti(N(CH3)2)3Cp(g)": -0.3, "CpH(g)": 0.027}, "left_on_each_nm2": {"Ti(N(CH3)2)(Cp)*": 0.2, "Ti*": 0.062}, "one_of_its_routes": "Ti(N(CH3)2)3Cp(g) → Ti(N(CH3)2)(Cp)* + 2 CH3NCH2(g) + H2(g)", "steps": [{"step": "Ti(N(CH3)2)3Cp(g) → Ti(N(CH3)2)3(Cp)*", "values": "as above"}, {"step": "Ti(N(CH3)2)3(Cp)* → Ti(N(CH3)2)3* + (Cp)*", "values": "as above"}, {"step": "Ti(N(CH3)2)3* → Ti(N(CH3)2)2* + N(CH3)2*", "values": "as above"}, {"step": "Ti(N(CH3)2)2* + (Cp)* → Ti(N(CH3)2)2(Cp)*", "values": "as above"}, {"step": "Ti(N(CH3)2)2(Cp)* → Ti(N(CH3)2)(Cp)* + N(CH3)2*", "values": "as above"}, {"step": "N(CH3)2* → CH3NCH2* + H*", "times": "2", "values": "as above"}, {"step": "CH3NCH2* → CH3NCH2(g)", "times": "2", "values": "as above"}, {"step": "2 H* → H2*", "values": "as above"}, {"step": "H2* → H2(g)", "values": "as above"}]}, "by_thermodynamics": {"about": "Each reactant's most favourable overall reaction by itself or with the film, whatever its rate, among the calculated solids and this network's gases, by rev-vdW-DF2's free energy at 300 °C.", "Ti(N(CH3)2)3Cp": {"reaction": "Ti(N(CH3)2)3Cp(g) → TiN(s) + 21/4 C(s) + N2(g) + 23/4 CH4(g)", "electronic energy, and free energy at 200, 300 and 400 °C with each gas at 1 bar, in eV": {"rev-vdW-DF2": [-5.48, -9.45, -10.17, -10.88], "r²SCAN+rVV10": [-5.66, -9.63, -10.35, -11.06], "optB88-vdW": [-5.53, -9.5, -10.23, -10.93], "RPBE": [-5.72, -9.69, -10.42, -11.12]}, "agreement": "The functionals agree on the sign at 300 °C, where they differ by up to 0.25 eV, or 2% of its mean size."}, "NH3": {"reaction": "NH3(g) → 3/2 H2(g) + 1/2 N2(g)", "electronic energy, and free energy at 200, 300 and 400 °C with each gas at 1 bar, in eV": {"rev-vdW-DF2": [0.84, -0.01, -0.12, -0.24], "r²SCAN+rVV10": [0.99, 0.14, 0.03, -0.09], "optB88-vdW": [0.77, -0.08, -0.19, -0.31], "RPBE": [0.8, -0.05, -0.16, -0.28]}, "agreement": "The functionals disagree on the sign at 300 °C, where they differ by up to 0.22 eV, or 176% of its mean size."}}, "decomposition_in_the_gas": {"method": "Single points in Gaussian bases in our DFT code, on PBE0-D3(BJ) structures, for the single steps that a search with the learned potential OrbMol-v2 found likeliest. Saddles have transition-state theory's rates, and bonds that break without one a ceiling, from rejoining at every collision. The rates are for 10 Pa of the vapour in 100 Pa of N2, and are forward ones alone, so less is lost where the products rejoin. Surfaces, chains and routes of several steps aren't counted, and can be far faster. Against 5 measured rates of silanes' and aluminium alkyls' eliminations at high pressure, the rates were off by a mean factor of 18.1 in ωB97M-V, 19.8 in PBE0-D3(BJ) and 86.0 in r²SCAN-D4. As free-energy barriers, in ωB97M-V, 8 differences between them of over 0.2 eV (0.68 on average) were 29% off, and 100% had the right sign. So ωB97M-V missed our pass mark (tenfold, with differences under 50% off and 85% right in sign). No transition metal's rate was checked, nor the slowing at low pressure. These rates aren't in the simulation.", "Ti(N(CH3)2)3Cp": {"fastest_at_400_°C": "Ti(N(CH3)2)3Cp → Ti(CH3NCH2)(N(CH3)2)Cp + HN(CH3)2", "log10 of the calculated channels' forward rate per second at 200, 300 and 400 °C": {"ωB97M-V": [-1.6, 0.9, 2.6], "PBE0-D3(BJ)": [-0.1, 2.1, 3.7], "r²SCAN-D4": [-0.2, 2.0, 3.6], "ωB97M(2)": [-1.1, 1.2, 2.9], "CCSD(T)": [-1.4, 1.0, 2.8]}}, "NH3": {"fastest_at_400_°C": "NH3 → NH2 + H", "log10 of a ceiling on the calculated channels' forward rate per second at 200, 300 and 400 °C": {"ωB97M-V": [-38.2, -29.6, -23.6], "PBE0-D3(BJ)": [-36.8, -28.6, -22.7], "r²SCAN-D4": [-36.3, -28.1, -22.3], "ωB97M(2)": [-38.4, -29.8, -23.8], "CCSD(T)": [-37.9, -29.4, -23.5]}}}}, "simulated_growth": {"about": "Simulated every 25 °C. Growth is the metal's atoms a nm² in the last cycle, and counts from 0.15. It's unlimited, as in chemical vapour deposition, if it's over 30 or if a dose of the precursor by itself still deposits over a quarter as much after 200 to 1,900 s of it, on the shared steps, which lack any traps or routes that this cycle's add. That deposit may then still be changing, by tenfold or more. What one reactant deposits otherwise is named at about that share, and etching is a net loss of the metal. Such rates assume an endless supply of gas. Self-limited growth needn't be saturated, since the cycle may clear the residues that stop a reactant by itself. A window is where growth is self-limited, the metal's share of the deposit is within 9 at.% of the film's, the precursor doesn't go on depositing with its residues, and no foreign solid is named. One is named only if it's favoured at the end of every dose (in unlimited growth, of the precursor's), among the elements and the incomplete set of compounds, nearly all binary, that were calculated. The face also has to hold over one atom a nm² of each of its foreign elements, even if only in whole ligands, so a solid may be favoured within a window too. Of several, the one that gains most for each of its atoms is named, though another may be more stable. Wherever growth passed those tests as self-limited, up to five cycles were also run with the precursor's dose 100 times as long, and likewise with that of any co-reactant with Al or Zn. The precursor's part of a deposit is its metal, and that co-reactant's is all the rest. Unless that part was then under 4.5 atoms a nm², or under 7.5 times the usual growth, whole runs followed with the dose 10 and 100 times as long, and one that swings gives its mean. A rise from one length to the next is steep if each usual dose's length adds over 0.15 atoms a nm², and over a quarter of the usual growth. Growth doesn't count as self-limited where that part passes 45 atoms a nm² (80 for the precursor on a metal, with a co-reactant of Si or B, or with one of Al or Zn where the precursor alone deposits under 0.15) with or after a steep rise, even if it then levels off. Where the hundredfold dose gave under 45, but over 13.5 and over 22.5 times the usual growth, a dose 1,000 times as long was run too, which counts only if its own rise is steep. All those runs start from the clean face, which a longer dose can poison sooner, so a rise can be missed. The amounts are given up to 400 °C, and not for the further runs. All four functionals put every checked deposition from a halide, a carbonyl or RuO4 too far uphill, by about half of its enthalpy's mean size, so a lack of growth, or etching, may be false even where they agree.", "doubt": "On a nitride the model has only some of the states through which a real cycle may run, and the metal has to lose its halogens and organic ligands before it joins the film. That can decide the outcome, so a lack of growth may be false. What the precursor deposits by itself may be the film, or a solid that would soon cover the face, though it grows at this face's rates. The precursor's carbon has no sink in the model's main runs, so any that stays shuts the face, and limits the growth by assumption. A lack of deposition by the precursor alone, or a window's upper end, is therefore no sign that it's stable. In the other limit, if its carbon can also become graphite with no barrier, which may be too easy, the precursor alone first goes on depositing at 425 °C in rev-vdW-DF2. Only bare C atoms and chains become graphite, so any other fragments can jam the face, and delay that by over 100 K.", "rev-vdW-DF2": {"outcomes": {"50 to 300 °C": "no growth of TiN", "325 to 375 °C": "self-limited growth", "400 °C": "unlimited growth, with solid C favoured", "425 to 450 °C": "unlimited growth, with solid TiC favoured", "475 to 625 °C": "unlimited growth", "650 °C": "no growth of TiN"}, "°C": [100, 150, 200, 250, 300, 350, 400], "Ti in a cycle": [0, 0, 0, 0, 0.053, 0.33, 0.3], "N in a cycle": [0, 0, 0, 0, 0.053, 0.33, 0.3], "Ti from the precursor alone, with no sink for its carbon": [0, 0, 0, 0, 0, 0.0061, 0.11], "Ti from the precursor alone, if its residues can form solids, and its carbon graphite, with no barrier": [0, 0, 0, 0, 0, 0.0061, 0.11], "C left in broken ligands by its first dose": [0.01, 0.019, 0.03, 0.041, 0.11, 0.04, 0.13], "at_300_°C_where_the_cycles_give_no_growth": {"left_on_each_nm2": {"Ti(N(CH3)2)CpN*": 0.33, "Ti(N(CH3)2)Cp(NH)*": 0.22, "TiCp(NH)*": 0.066}, "most_limiting_step": "TiCpN* → TiN* + (Cp)*, in the dose and purge of NH3. Its barrier on the bare face is 1.58 eV. Made ten times faster both ways, it raises the growth a few cycles later from 0.053 to 0.1, the most of 19 tried that pile up no residue. Over the last 20 of 200 more cycles the mean growth is 0.11 with that haste, and 0.053 without."}}, "r²SCAN+rVV10": {"outcomes": {"50 to 275 °C": "no growth of TiN", "300 to 325 °C": "no growth of TiN, with solid C favoured", "350 to 375 °C": "self-limited growth, with solid C favoured", "400 to 550 °C": "self-limited growth", "575 to 650 °C": "unlimited growth, with solid TiC favoured"}, "°C": [100, 150, 200, 250, 300, 350, 400], "Ti in a cycle": [0, 0, 0, 0, 0.023, 0.42, 1.4], "N in a cycle": [0, 0, 0, 0, 0.023, 0.42, 1.4], "Ti from the precursor alone, with no sink for its carbon": [0, 0, 0, 0, 0, 0, 0], "Ti from the precursor alone, if its residues can form solids, and its carbon graphite, with no barrier": [0, 0, 0, 0, 0, 0, 0], "C left in broken ligands by its first dose": [0.24, 0.22, 0.21, 0.2, 0.17, 0.71, 3.8], "at_325_°C_where_the_cycles_give_no_growth": {"left_on_each_nm2": {"(Cp)*": 1.1, "Ti(N(CH3)2)CpN*": 0.92, "NH*": 0.73, "TiCpN*": 0.18}, "most_limiting_step": "TiCpN* → TiN* + (Cp)*, in the dose and purge of NH3. Its barrier on the bare face is 1.73 eV. Made ten times faster both ways, it raises the growth a few cycles later from 0.098 to 0.19, the most of 23 tried that pile up no residue. Over the last 20 of 200 more cycles the mean growth is 0.18 with that haste, and 0.098 without."}}, "optB88-vdW": {"outcomes": {"50 to 275 °C": "no growth of TiN", "300 to 350 °C": "self-limited growth, with solid C favoured", "375 °C": "self-limited growth", "400 °C": "unlimited growth, with solid C favoured", "425 to 550 °C": "unlimited growth, with solid TiC favoured", "575 to 650 °C": "unlimited growth"}, "°C": [100, 150, 200, 250, 300, 350, 400], "Ti in a cycle": [0, 0, 0, 0.0071, 0.18, 1.1, 1.4], "N in a cycle": [0, 0, 0, 0.0071, 0.18, 1.1, 1.4], "Ti from the precursor alone, with no sink for its carbon": [0, 0, 0, 0, 0, 0.075, 0.73], "Ti from the precursor alone, if its residues can form solids, and its carbon graphite, with no barrier": [0, 0, 0, 0, 0, 0.075, 0.73], "C left in broken ligands by its first dose": [0, 0, 0.0063, 0.014, 0.17, 0.073, 0.18], "at_275_°C_where_the_cycles_give_no_growth": {"left_on_each_nm2": {"(Cp)*": 1.1, "Ti(N(CH3)2)CpN*": 0.68, "NH*": 0.47, "Ti(N(CH3)2)Cp(NH)*": 0.45}, "most_limiting_step": "TiCpN* → TiN* + (Cp)*, in the dose and purge of NH3. Its barrier on the bare face is 1.55 eV. Made ten times faster both ways, it raises the growth a few cycles later from 0.032 to 0.069, the most of 26 tried that pile up no residue. Over the last 20 of 200 more cycles the mean growth is 0.062 with that haste, and 0.032 without."}}, "RPBE": {"outcomes": {"50 to 650 °C": "no growth of TiN"}, "°C": [100, 150, 200, 250, 300, 350, 400], "Ti in a cycle": [0, 0, 0, 0, 0, 0, 0], "N in a cycle": [0, 0, 0, 0, 0, 0, 0], "Ti from the precursor alone, with no sink for its carbon": [0, 0, 0, 0, 0, 0, 0], "Ti from the precursor alone, if its residues can form solids, and its carbon graphite, with no barrier": [0, 0, 0, 0, 0, 0, 0], "C left in broken ligands by its first dose": [0, 0, 0, 0, 0, 0, 0], "at_400_°C_where_the_cycles_give_no_growth": {"left_on_each_nm2": {}}}, "rev-vdW-DF2, if every adsorbate crowds every other": {"50 to 300 °C": "no growth of TiN", "325 to 375 °C": "self-limited growth", "400 °C": "unlimited growth, with solid C favoured", "425 to 450 °C": "unlimited growth, with solid TiC favoured", "475 to 600 °C": "unlimited growth", "625 to 650 °C": "no growth of TiN"}}, "one_simulated_cycle": {"about": "Cycle 8 of rev-vdW-DF2's simulation at 350 °C, on each nm². Only the largest amounts are given.", "doses": [{"dose": "Ti(N(CH3)2)3Cp", "gases_given_off_less_taken_up": {"CH3NCH2(g)": 0.68, "Ti(N(CH3)2)3Cp(g)": -0.33, "CpH(g)": 0.17}, "left_after_its_purge": {"Ti(N(CH3)2)(Cp)*": 0.32, "(Cp)*": 0.13}, "change_in_solids": {}}, {"dose": "NH3", "gases_given_off_less_taken_up": {"H2(g)": 0.45, "NH3(g)": -0.4, "HN(CH3)2(g)": 0.23, "CpH(g)": 0.16, "CH3NCH2(g)": 0.088, "N2(g)": 0.036}, "left_after_its_purge": {"(Cp)*": 0.29}, "change_in_solids": {"TiN(s)": 0.33}}]}, "simulated_window_up_to_400_°C": {"rev-vdW-DF2": "325 to 375 °C", "r²SCAN+rVV10": "400 °C", "optB88-vdW": "375 °C", "RPBE": "none", "agreement": "The functionals disagree on whether there is one.", "rev-vdW-DF2, if every adsorbate crowds every other": "325 to 375 °C", "rev-vdW-DF2, if the steps whose tops weren't found have no barrier": "325 to 375 °C", "what the precursor's own deposition leaves of each window if its carbon can also become graphite with no barrier": {"rev-vdW-DF2": "325 to 375 °C", "r²SCAN+rVV10": "400 °C", "optB88-vdW": "375 °C"}, "caveat": "Within rev-vdW-DF2's window, a long dose of the precursor by itself favours solid TiC. It might go on decomposing on that solid, which the model can't show, so a real window may end far lower.", "solids_within_a_cycle": "At 350 °C rev-vdW-DF2 favours solid C after Ti(N(CH3)2)3Cp, by 0.65 eV an atom. The model keeps such atoms on top, for another dose to remove, so a real film may be less pure, or that solid.", "self-limited growth, without the window's other conditions": {"rev-vdW-DF2": "325 to 375 °C", "r²SCAN+rVV10": "350 to 400 °C", "optB88-vdW": "300 to 375 °C", "RPBE": "none"}}}